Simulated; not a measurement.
{"formula": "Bi24V2O41", "space_group": "P222", "property": "Bader charges", "method": {"name": "r²SCAN, with Bader's analysis of the density", "program": "our DFT code", "known_error": "In our tests on over 100 crystals, our DFT code's and VASP's mean charges of an element differed by 0.01 e in the median, and by about 0.3 e at most, in perchlorates, where our DFT code's match a calculation with all the electrons."}, "notes": ["Sites are numbered by element in the order of the structure's list, and are given only where an element's atoms differ by 0.05 e or more.", "A Bader charge is not an oxidation state: in a salt it's usually smaller, and in an alloy it also counts how the atoms share the space.", "Our own script averages the atoms' charges, and gives any maximum of the density on a bond between two like atoms of a non-metal or metalloid to those atoms.", "The values leave out spin–orbit coupling.", "The remaining notes are on the crystal's structure and ground state.", "With spin–orbit coupling a gap in r²SCAN is usually too narrow, so it needn't be nearer the real one than the gap without."], "caution": "The crystal's structure or ground state is in some doubt; see the notes after the results.", "values": {"mean_charges_e": {"Bi": 1.89, "V": 2.21, "O": -1.22}, "charges_of_unlike_sites_e": {"Bi1": 1.88, "Bi2": 1.88, "Bi3": 1.89, "Bi4": 1.88, "Bi5": 1.94, "Bi6": 1.9, "O1": -1.27, "O2": -1.23, "O3": -1.15, "O4": -1.23, "O5": -1.24, "O6": -1.23, "O7": -1.24, "O8": -1.24, "O9": -1.22, "O10": -1.15, "O11": -1.22}, "mean_basin_volumes_Å3": {"Bi": 20.0, "V": 7.4, "O": 14.5}}, "structure": {"cell": {"a": 10.271, "b": 10.265, "c": 10.322}, "sites": [["Bi", "4u", 0.0288, 0.3191, 0.8233], ["Bi", "4u", 0.1763, 0.0274, 0.6769], ["Bi", "4u", 0.1788, 0.3234, 0.4719], ["Bi", "4u", 0.3217, 0.4812, 0.1696], ["Bi", "4u", 0.3359, 0.1663, 0.9817], ["Bi", "4u", 0.4745, 0.1791, 0.3214], ["V", "1a", 0, 0, 0], ["V", "1h", 0.5, 0.5, 0.5], ["O", "1b", 0.5, 0, 0], ["O", "4u", 0.0079, 0.2563, 0.3662], ["O", "4u", 0.0951, 0.0959, 0.0983], ["O", "4u", 0.1333, 0.4917, 0.7586], ["O", "4u", 0.2032, 0.2, 0.796], ["O", "4u", 0.2443, 0.1344, 0.5073], ["O", "4u", 0.2632, 0.3692, 0.0038], ["O", "4u", 0.2993, 0.2998, 0.2986], ["O", "4u", 0.3655, 0.0082, 0.2609], ["O", "4u", 0.4033, 0.402, 0.5946], ["O", "4u", 0.4962, 0.2479, 0.8679]], "relaxed_in": "r²SCAN", "starting_structure": "a calculated one from the Materials Project"}, "ground_state": {"method": "r²SCAN", "program": "our DFT code", "energy_above_hull_meV_per_atom": 0, "magnetic_order": "none"}, "notes_on_the_results": {"notes": ["The remaining notes are on the crystal's structure and ground state.", "The ground state's band edges weren't searched for again with spin–orbit coupling, so its gap with that may be too wide.", "Without spin–orbit coupling, a wide gap in r²SCAN of an oxide of Bi is typically within about 10% of the measured edge of absorption."]}, "run_times": {"this_property": ["Our DFT code, r²SCAN single point with Bader charges (67 atoms, 36 k-points): 2.2 min on 16 vCPUs (AMD EPYC)."]}}